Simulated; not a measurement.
{"formula": "Ag2CdO4", "space_group": "I4_1/a", "property": "point defect", "of": {"defect": "O vacancy"}, "method": {"name": "HSE06 supercell at one k-point, with the atoms held where r²SCAN left them after a search in PBEsol, and corrected for its size", "program": "VASP 6.6.1, with our DFT code for the band gap and the permittivities, and pydefect 0.10.1 for the correction", "known_error": "Seven anion vacancies' levels were 0.5 eV from measured ones on average."}, "notes": ["Charges from +2 to −2 were calculated, in a supercell of 70 atoms whose images lie 10.0 Å apart. There, at one mean-value k-point, away from Γ, VASP relaxed nine defect structures with PBEsol, and then, with r²SCAN, the best at each charge that the defect held. A relaxation stops, often at its first step in the second functional, once it is predicted to gain under 4 meV more in the first or 8 meV in the second, and that gain is counted. One that runs out of steps may have up to 50 meV left. The size correction (after Kumagai and Oba) uses a static permittivity of 11.9 to 16.8 by axis.", "The remaining notes are on the crystal's structure and ground state.", "The gap of an oxide of Zn, Cd, In or tetravalent Sn in r²SCAN is often half the real one."], "caution": "Some of these results are doubtful; see the notes after them.", "structure": {"origin_choice": 2, "cell": {"a": 5.874, "c": 10.033}, "sites": [["Ag", "8c", 0, 0, 0], ["Cd", "4b", 0, 0.25, 0.625], ["O", "16f", 0.1541, 0.0503, 0.8245]], "relaxed_in": "r²SCAN", "starting_structure": "a guess, made by putting other elements into another crystal's structure, and relaxing or resizing it with learned potentials"}, "values": {"host_band_gap_eV": 2.15, "stable_charges": [2, 1, 0, -1], "transition_levels": [{"charges": "+2/+1", "above_valence_band_eV": 0.3, "below_conduction_band_eV": 1.85}, {"charges": "+1/0", "above_valence_band_eV": 0.99, "below_conduction_band_eV": 1.16}, {"charges": "0/-1", "above_valence_band_eV": 1.75, "below_conduction_band_eV": 0.4}]}, "ground_state": {"method": "r²SCAN", "program": "our DFT code", "energy_above_hull_meV_per_atom": 0, "magnetic_order": "none"}, "notes_on_the_results": {"notes": ["VASP then ran HSE06 on four of the defect's structures and on the perfect cell, with the atoms held. Those are the states that were stable in r²SCAN or might become so, and the hybrid hasn't tested any other charge. The valence-band top is the perfect cell's highest level, moved by r²SCAN's step from its k-point to the true top, and the gap of 2.2 eV is HSE06's by our DFT code.", "As the Fermi level rises through the gap, the defect's charge goes from +2 to +1, then 0, then −1. (+2/+1) lies 0.30 eV above the valence-band top and 1.85 eV below the conduction-band bottom. (+1/0) lies 0.99 eV above the valence-band top and 1.16 eV below the conduction-band bottom. (0/−1) lies 1.75 eV above the valence-band top and 0.40 eV below the conduction-band bottom.", "Counting from the valence-band top, the study from r²SCAN's energies, in the same gap, has (+2/+1) at 0.64 eV; (+1/0) at 1.11 eV; (0/−1) at 2.00 eV.", "At a charge of +2, its 2 nearest Ag (at first 2.00 Å away) move about 0.05 Å inwards, and its nearest Cd (at first 2.40 Å away) moves about 0.15 Å outwards. At a charge of +1, with one unpaired electron and 62% of the atoms' spin on two O, its 2 nearest Ag (at first 2.00 Å away) move about 0.1 Å inwards, and its nearest Cd (at first 2.40 Å away) moves about 0.15 Å outwards. At a charge of 0, its 2 nearest Ag (at first 2.00 Å away) move about 0.15 Å inwards, and its nearest Cd (at first 2.40 Å away) moves about 0.1 Å outwards. At a charge of −1, with one unpaired electron and 63% of the atoms' spin on two Ag and two O, its 2 nearest Ag (at first 2.00 Å away) move about 0.2 Å inwards, and its nearest Cd (at first 2.40 Å away) moves about 0.1 Å outwards.", "At a charge of +2, HSE06 leaves a force of 0.7 eV/Å, net of any in the perfect cell, on an atom, so that state might gain up to some tenths of an eV by relaxing.", "That near the valence-band top, and at so high a charge, (+2/+1) may not lie in the gap at all, given the error of the correction for the cell's size."]}, "run_times": {"this_property": ["Our DFT code, r²SCAN single point (14 atoms, 4×4×4 k-mesh): 5 s on 4 vCPUs (AMD EPYC).", "Our DFT code, HSE06 single point with band energies (14 atoms, 5×5×5 k-mesh, bands at 2 k-points): 81 s on 16 vCPUs (AMD EPYC).", "Our DFT code, r²SCAN single point with band energies (14 atoms, 5×5×5 k-mesh, bands at 4 k-points): 9 s on 4 vCPUs (AMD EPYC).", "Our DFT code, r²SCAN DFPT Γ-point phonons, permittivity and Born charges with their ground state (14 atoms, 128 k-points, further k-points of its own for the field's response): 59 s on 16 vCPUs (AMD EPYC).", "pydefect, finite-size charge corrections, 14 runs: 2 to 4 s each on 4 vCPUs, summing to 33 s.", "Its runs, timed or not, include those on the perfect crystal, and the semilocal search for the defect's structures."]}}